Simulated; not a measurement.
{"formula": "K2PbMnI6", "space_group": "R-3", "property": "refractive index and optical absorption", "method": {"name": "r²SCAN+U+rVV10 by independent particles, moved to HSE06's gap, without excitons, local fields, phonons or spin–orbit coupling", "program": "dft", "known_error": "We have no test on magnets, and in our tests on 54 other crystals with direct gaps over 1.2 eV, it missed the refractive index measured below the gap by 3% on average."}, "notes": ["In a magnet one shift for all transitions is crude, and those within an ion's own shell, which colour many such crystals, are missing. If p, d or f levels of Pb and I form a band edge, spin–orbit coupling mixes them, which can brighten a weak or forbidden transition, though not one that parity forbids, and can shrink the spread between polarisations.", "The onsets share the error of HSE06's gap. In our tests on 44 magnetic insulators of 3d metals, HSE06 missed the measured gap, mostly an edge of absorption, by 0.7 eV on average, and was usually too wide.", "The remaining notes are on the crystal's structure and ground state.", "In our tests on five chlorides and bromides, the gap in r²SCAN with a U was up to 1.5 eV too narrow.", "With spin–orbit coupling a gap in r²SCAN+U+rVV10 is usually too narrow, so it needn't be nearer the real one than the gap without.", "r²SCAN+U+rVV10 can choose the wrong magnetic order, or give one to a crystal that really has none."], "caution": "Some of these results are doubtful; see the notes after them.", "values": {"refractive_index_at_long_wavelengths": 2.13, "electronic_permittivity": 4.54, "refractive_index_at_589_nm": 2.27, "refractive_index_at_589_nm_by_polarisation": {"across c": 2.28, "along c": 2.25}, "birefringence_at_long_wavelengths": 0.028, "birefringence_at_589_nm": 0.03, "abbe_number": 10, "onset_of_direct_absorption_at_1_per_μm_eV": 3.33, "onset_above_band_gap_eV": 0.17, "onset_of_direct_absorption_at_10_per_μm_eV": 3.49, "direct_absorption_at_589_nm_per_μm": 0, "efficiency_of_an_ideal_solar_cell_0.5_μm_thick_by_direct_absorption_percent": 2.1}, "structure": {"cell": {"a": 8.39, "c": 20.203}, "sites": [["K", "6c", 0, 0, 0.2833], ["Pb", "3a", 0, 0, 0], ["Mn", "3b", 0, 0, 0.5], ["I", "18f", 0.0207, 0.4127, 0.2476]], "relaxed_in": "r²SCAN+U+rVV10 (U = 1.7 eV on Mn)", "starting_structure": "a calculated one from the Alexandria database"}, "ground_state": {"method": "r²SCAN+U+rVV10", "program": "dft", "energy_above_hull_meV_per_atom": 49, "magnetic_order": "antiferromagnetic"}, "notes_on_the_results": {"notes": ["Every transition is moved up by 0.39 eV, which makes the least direct gap 3.15 eV, as in HSE06. That is also its band gap.", "The transition across r²SCAN+U+rVV10's least direct gap is forbidden or nearly so: its Kane energy 2|p|²/m is under 0.01 eV. The first transition at that point whose mean Kane energy is 1 eV or more lies 0.37 eV higher.", "Some polarisation reaches 1 per μm at 3.31 eV, and at 3.39 eV all of them do, a spread of 0.09 eV. By axis, it is first reached at 3.32 eV across c and 3.35 eV along c.", "Up to 10 eV, the mean ε₂, smoothed by 0.1 eV, has peaks of 7.3 at 4.2 eV and 6.3 at 7.7 eV.", "Sunlight (AM1.5G) offers 1.2 mA/cm² above the band gap of 3.15 eV, of which a film 500 nm thick on a mirror, with no reflection at its front, absorbs 0.8. With only the radiative loss of a perfect absorber with that gap, a film's efficiency would be 2.1%.", "The order of its spins splits polarisations that the given structure makes alike, so the spread of the onsets is unsure, and the birefringence may owe something to that order.", "Spin–orbit coupling, which is left out, narrows the band gap by an estimated 0.43 eV, and may move the onsets by as much. The Abbe number would be lower, with the edge so near to blue light. A solar cell's efficiency could be far from this one.", "The remaining notes are on the crystal's structure and ground state.", "The ground state's band edges weren't searched for again with spin–orbit coupling, so its gap with that may be too wide."]}, "run_times": {"this_property": ["HSE06 single point with band energies (20 atoms, 12 k-points, bands at 9 k-points, spin-polarised): 3.2 min on 32 vCPUs (Intel Xeon).", "PBEsol+U single point (20 atoms, 4 k-points, spin-polarised): 11 s on 4 vCPUs (Intel Xeon).", "HSE06 single point (20 atoms, 12 k-points, spin-polarised): 58 s on 32 vCPUs (Intel Xeon).", "r²SCAN+U+rVV10 single point with independent-particle optics (20 atoms, 64 k-points, 295 bands, k·p interpolation between the k-points, spin-polarised): 3.1 min on 16 vCPUs (AMD EPYC).", "r²SCAN+U+rVV10 single point with independent-particle optics (20 atoms, 64 k-points, 1 k-point for the optics, 63 empty bands, spin-polarised): 2.3 min on 16 vCPUs (Intel Xeon).", "Together these used 3.7 vCPU-hours."]}}